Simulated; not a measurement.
{"material": "Hf0.5Zr0.5O2 with Co on 6.25% of the cation sites and compensating vacancies on 3.12% of the O sites, stress-free", "series": ["Hf0.5Zr0.5O2 with 2 X on cation sites and 2 anion vacancies, in a cell of 32 formula units, stress-free: the element X changes", "Fluorite oxides with 2 Co on cation sites and 2 anion vacancies, in a cell of 32 formula units, stress-free: the host changes", "Hf0.5Zr0.5O2 with n Co on cation sites and n anion vacancies, in a cell of 32 formula units, stress-free: the number n changes"], "method": "Plane-wave PAW DFT in our DFT code, with static nuclei, in a neutral periodic cell of 32 formula units, Hf15Zr15Co2O62. Structures were searched with the learned potential PET-MAD, which also proposed the steps, and relaxed on r²SCAN+rVV10's forces at the k-point (¼, ¼, ¼). Values in r²SCAN, PBEsol and LDA are each relaxed again in that functional, on its own lattice, and HSE06's are single points on the r²SCAN+rVV10 structures. Energies, gaps and charges are taken on four k-points that include Γ, after a search for lower electronic states, which also tries spin in the main method, and in the others if the gap is narrow. A gap is between the last filled and the first empty level there, a defect's included. The smooth cutoff is centred at 570 eV, or 510 eV in HSE06. The cell's edges are free and its angles held. The polar phase's long axis is a, its polar and spacer layers alternate along b, and its polar axis is c. Space groups are those of the pure oxides. The starting state was tested for a plateau by relaxing its atoms further, towards 0.001 eV/Å, and then its cell if they moved, and any fall of over 0.5 meV per formula unit was kept. The reversed states and any minimum on a route weren't tested so. The cations are in one fixed quasi-random arrangement. The moments of Co start high and parallel, and there is no Hubbard U. The search for lower states seldom changes that order, though opposed moments can lie lower, and by unlike amounts in different structures. Coordinations are Hoppe's effective ones, with their weighted bond lengths. The dopants' and vacancies' sites aren't searched again in the reversed state, so it can differ in energy. Uniform reversal is a climbing elastic band on which the rows of anions along c are held in step, as is the ions' net shift along a and b. The atoms are otherwise free. A barrier is its top over the starting state. That top wasn't tested for a second unstable direction, so a lower way may lie beside it. The polarisation is half the charge that a reversal moves along c, by Berry phases. Those phases, and the images' and the reversed state's energies, are at (¼, ¼, ¼). The steepest slope is the field along c at which the band's own path would run downhill throughout. Nothing is relaxed in a field, so it only estimates the intrinsic coercive field. Real films switch by nuclei and moving walls, at lower fields. The free path holds no atoms, and its barrier depends on the cell's size. It was searched with PET-MAD, on which its way between the saddles rests. The other methods have only the saddle that is highest in the main one.", "known_errors": ["The checks against measurements give mean differences, for r²SCAN+rVV10 unless another method is named. Our marks were set beforehand. A value's is in brackets, and changes between compositions or stresses have to be within 50% of their size, with 80% going the right way.", "The polarisation by the tetragonal route, against spontaneous ones inferred from Y-doped HfO2 films: 12% off on 3 values (mark 20%). This met our marks.", "That polarisation, against √3 times the remanent one of (111) HfO2 films with Ce, Y or Zr: 2.1 times as large on 5 values (mark 20%); the changes are 46% off; 2 of 2 go the right way. This missed our marks. A remanent value counts only the part of a film that is polar and switches.", "The steepest slope of a uniform reversal's energy against its polarisation, on the route where it's least, against the coercive fields along c of (111) HfO2 films with Ce, Y or Zr: 7.7 times as large on 5 values (mark 50%). This missed our marks. Films switch by nuclei and moving walls.", "Barriers have no measured values. Other dopants weren't checked, nor the effects of vacancies or strain.", "VASP's r²SCAN+rVV10 differs by 4% on 22 barriers (of 74 meV per formula unit on average).", "In undoped crystals, on 24 barriers (of 106 meV per formula unit on average), the differences from the RPA are 5% for r²SCAN+rVV10, 7% for r²SCAN, 5% for PBEsol, 9% for LDA and 12% for HSE06.", "The free path is searched twice, the second time harder, and the lower sound one is kept. ", "Our DFT code warns that the Berry phases' mesh is coarse, but 2×2×4 k-points changed 15 polarisations by 0.3% at most.", "Another quasi-random arrangement of the dopants changed 48 uniform barriers by 11% on average, and 37 meV per formula unit at most."], "starting_state": {"r²SCAN+rVV10": {"a_b_c_A": [5.224, 5.041, 5.077], "volume_per_cation_site_A3": 33.43, "by_element": {"Co": {"coordination": 5.0, "bond_A": 2.072, "bader_charge_e": 1.37}, "Hf": {"coordination": 6.6, "bond_A": 2.123, "bader_charge_e": 2.72}, "Zr": {"coordination": 6.6, "bond_A": 2.141, "bader_charge_e": 2.69}, "O": {"coordination": 3.4, "bond_A": 2.128, "bader_charge_e": -1.35}}, "mean_anion_shifts_from_fluorite_A": {"tetragonal_along_a": 0.316, "polar_along_c": 0.245, "antipolar_along_c": 0.256}, "moment_muB": 6.0}, "gap_eV": {"r²SCAN+rVV10": 1.66, "HSE06": 4.11}}, "uniform_reversal": {"by the tetragonal structure": {"motion": "The threefold oxygens go back through their fluorite sites, and the same layers end polar.", "barrier_meV_per_formula_unit": {"r²SCAN+rVV10": 34.1, "r²SCAN": 35.5, "PBEsol": 36.9, "HSE06": 34.1}, "polarisation_uC_per_cm2": {"r²SCAN+rVV10": 45.8, "r²SCAN": 44.4, "PBEsol": 46.9}, "no_polarisation": {"LDA": "The gap falls under 0.15 eV on this route."}, "steepest_slope_as_a_field_there_and_back_MV_per_cm": {"r²SCAN+rVV10": [11.5, 9.2], "r²SCAN": [12.0, 8.7], "PBEsol": [12.8, 10.3]}, "reversed_state's_energy_meV_per_formula_unit": {"r²SCAN+rVV10": 5.2, "r²SCAN": 4.5, "PBEsol": 4.7, "LDA": 6.1}, "r²SCAN+rVV10": {"tetragonal_minimum": "a distorted one, in which only 62% of the Hf and Zr that could have eight bonds keep them", "anions'_mean_travel_against_the_cations_A": 0.501, "effective_charge_of_an_anion_over_that_travel_e": -1.97, "images": {"charge_switched_uC_per_cm2": [0.0, 6.2, 13.7, 22.9, 33.0, 40.4, 45.7, 50.9, 57.7, 67.0, 76.6, 85.1, 91.7], "energy_meV_per_formula_unit": [0.0, 8.0, 25.3, 34.1, 28.8, 19.5, 11.7, 18.4, 27.9, 33.5, 27.9, 13.0, 5.2], "largest_force_left_eV_per_A": 0.07}}, "top": {"r²SCAN+rVV10": {"a_b_c_A": [5.174, 5.068, 5.076], "volume_per_cation_site_A3": 33.28, "by_element": {"Co": {"coordination": 5.1, "bond_A": 2.112, "bader_charge_e": 1.38}, "Hf": {"coordination": 6.4, "bond_A": 2.118, "bader_charge_e": 2.73}, "Zr": {"coordination": 6.6, "bond_A": 2.148, "bader_charge_e": 2.69}, "O": {"coordination": 3.3, "bond_A": 2.132, "bader_charge_e": -1.36}}, "mean_anion_shifts_from_fluorite_A": {"tetragonal_along_a": 0.254, "polar_along_c": 0.115, "antipolar_along_c": 0.089}, "moment_muB": 6.0}, "gap_eV": {"r²SCAN+rVV10": 1.79, "HSE06": 4.4}}}, "with the layers changing roles": {"motion": "The spacer layers turn polar as the polar ones turn into spacers. Halfway is the Pbcn structure, or the tetragonal one where the antipolar shift vanishes.", "barrier_meV_per_formula_unit": {"r²SCAN+rVV10": 47.7, "r²SCAN": 46.6, "PBEsol": 46.6, "LDA": 46.7, "HSE06": 46.9}, "polarisation_uC_per_cm2": {"r²SCAN+rVV10": 45.4, "r²SCAN": 43.5}, "no_polarisation": {"PBEsol": "The gap falls under 0.15 eV on this route.", "LDA": "The gap falls under 0.15 eV on this route."}, "steepest_slope_as_a_field_there_and_back_MV_per_cm": {"r²SCAN+rVV10": [9.8, 4.7], "r²SCAN": [10.0, 4.9]}, "reversed_state's_energy_meV_per_formula_unit": {"r²SCAN+rVV10": 34.8, "r²SCAN": 33.5, "LDA": 37.3}, "antipolar_shift_near_halfway_A": {"r²SCAN+rVV10": -0.01, "r²SCAN": -0.01, "PBEsol": -0.01, "LDA": 0.0}, "r²SCAN+rVV10": {"anions'_mean_travel_against_the_cations_A": 0.497, "effective_charge_of_an_anion_over_that_travel_e": -1.97, "images": {"charge_switched_uC_per_cm2": [0.0, 4.7, 10.1, 16.1, 23.1, 30.9, 39.5, 47.8, 53.1, 62.3, 69.0, 73.7, 81.0, 86.6, 90.9], "energy_meV_per_formula_unit": [0.0, 3.8, 13.9, 25.5, 33.2, 33.5, 29.4, 26.3, 28.5, 38.8, 46.5, 47.8, 43.3, 38.3, 34.8], "largest_force_left_eV_per_A": 0.07}}, "top": {"r²SCAN+rVV10": {"a_b_c_A": [5.203, 5.072, 5.071], "volume_per_cation_site_A3": 33.46, "by_element": {"Co": {"coordination": 4.6, "bond_A": 2.076, "bader_charge_e": 1.37}, "Hf": {"coordination": 6.3, "bond_A": 2.115, "bader_charge_e": 2.73}, "Zr": {"coordination": 6.3, "bond_A": 2.135, "bader_charge_e": 2.69}, "O": {"coordination": 3.3, "bond_A": 2.126, "bader_charge_e": -1.35}}, "mean_anion_shifts_from_fluorite_A": {"tetragonal_along_a": 0.287, "polar_along_c": -0.151, "antipolar_along_c": 0.125}, "moment_muB": 6.0}, "gap_eV": {"r²SCAN+rVV10": 1.75, "HSE06": 4.57}}}, "across the cation planes": {"motion": "The threefold oxygens go on through a plane of cations, by the Pbcm structure. That moves charge the opposite way to the other two routes.", "barrier_meV_per_formula_unit": {"r²SCAN+rVV10": 160.0, "r²SCAN": 166.1, "PBEsol": 155.6, "LDA": 155.6, "HSE06": 184.4}, "polarisation_uC_per_cm2": {"r²SCAN+rVV10": 69.4, "r²SCAN": 70.1}, "no_polarisation": {"PBEsol": "The gap falls under 0.15 eV on this route.", "LDA": "The gap falls under 0.15 eV on this route."}, "steepest_slope_as_a_field_there_and_back_MV_per_cm": {"r²SCAN+rVV10": [20.1, 13.1], "r²SCAN": [23.5, 12.6]}, "reversed_state's_energy_meV_per_formula_unit": {"r²SCAN+rVV10": 20.0, "r²SCAN": 20.2, "PBEsol": 19.7, "LDA": 20.3}, "r²SCAN+rVV10": {"anions'_mean_travel_against_the_cations_A": 0.751, "effective_charge_of_an_anion_over_that_travel_e": -1.99, "images": {"charge_switched_uC_per_cm2": [0.0, 8.0, 18.1, 30.8, 45.8, 63.2, 84.4, 103.7, 120.1, 131.0, 138.7], "energy_meV_per_formula_unit": [0.0, 12.0, 52.2, 101.6, 144.9, 159.9, 141.9, 99.6, 55.1, 30.7, 20.0], "largest_force_left_eV_per_A": 0.07}}, "top": {"r²SCAN+rVV10": {"a_b_c_A": [5.255, 4.99, 5.008], "volume_per_cation_site_A3": 32.82, "by_element": {"Co": {"coordination": 5.3, "bond_A": 2.08, "bader_charge_e": 1.36}, "Hf": {"coordination": 6.1, "bond_A": 2.111, "bader_charge_e": 2.71}, "Zr": {"coordination": 6.1, "bond_A": 2.121, "bader_charge_e": 2.67}, "O": {"coordination": 3.1, "bond_A": 2.105, "bader_charge_e": -1.35}}, "mean_anion_shifts_from_fluorite_A": {"tetragonal_along_a": 0.328, "polar_along_c": 0.576, "antipolar_along_c": 0.575}, "moment_muB": 6.0}, "gap_eV": {"r²SCAN+rVV10": 1.55, "HSE06": 3.61}}}}, "easiest_uniform_route": {"r²SCAN+rVV10": "by the tetragonal structure", "r²SCAN": "by the tetragonal structure", "PBEsol": "by the tetragonal structure", "HSE06": "by the tetragonal structure"}, "lowest_free_path_found": {"search": "PET-MAD relaxed 14 paths, towards 3 reversed states. The one that was kept, by its r²SCAN+rVV10 top, began as the route by the tetragonal structure, taken as a moving front. It has 3 high summits in PET-MAD, of which r²SCAN+rVV10 refined 2.", "barrier_meV_per_formula_unit": {"r²SCAN+rVV10": 25.5, "r²SCAN": 27.0, "PBEsol": 26.1, "LDA": 22.3, "HSE06": 25.5}, "r²SCAN+rVV10": {"barrier_eV_per_cell": 0.82, "barrier_over_the_lowest_uniform_one": 0.75, "rows_of_oxygen_at_the_top": {"under a fifth of the way": 1, "on their way": 7, "over four fifths of the way": 0}}, "top": {"r²SCAN+rVV10": {"a_b_c_A": [5.178, 5.066, 5.076], "volume_per_cation_site_A3": 33.29, "by_element": {"Co": {"coordination": 5.2, "bond_A": 2.103, "bader_charge_e": 1.38}, "Hf": {"coordination": 6.4, "bond_A": 2.118, "bader_charge_e": 2.73}, "Zr": {"coordination": 6.6, "bond_A": 2.147, "bader_charge_e": 2.69}, "O": {"coordination": 3.3, "bond_A": 2.132, "bader_charge_e": -1.35}}, "mean_anion_shifts_from_fluorite_A": {"tetragonal_along_a": 0.266, "polar_along_c": 0.103, "antipolar_along_c": 0.084}, "moment_muB": 6.0}, "gap_eV": {"r²SCAN+rVV10": 1.76, "HSE06": 4.41}}}, "changes": {"from": "Hf0.5Zr0.5O2, stress-free", "the barrier to uniform reversal by the tetragonal structure, in meV per formula unit": {"r²SCAN+rVV10": -28.1, "r²SCAN": -25.6, "PBEsol": -22.3, "HSE06": -25.3, "methods_agree_on_the_sign": "yes"}, "the barrier to uniform reversal with the layers changing roles, in meV per formula unit": "Not compared, as the two cases' bands pass by different structures halfway.", "the barrier to uniform reversal across the cation planes, in meV per formula unit": {"r²SCAN+rVV10": 11.8, "r²SCAN": 4.3, "PBEsol": 3.2, "LDA": 7.3, "HSE06": 2.9, "methods_agree_on_the_sign": "yes"}, "the barrier on the lowest free path found, in meV per formula unit": {"methods_agree_on_the_sign": "yes", "note": "The two paths lead to different reversed states, by different routes, which the methods can rank differently."}, "the polarisation that reverses by the tetragonal structure, in μC/cm²": {"r²SCAN+rVV10": -8.0, "r²SCAN": -7.6, "PBEsol": -7.6, "methods_agree_on_the_sign": "yes among these, but there is no value in LDA"}, "the polarisation that reverses across the cation planes, in μC/cm²": {"r²SCAN+rVV10": 2.1, "r²SCAN": 1.6, "methods_agree_on_the_sign": "yes among these, but there is no value in PBEsol and LDA"}}, "r²SCAN+rVV10_structure_at_the_top_by_the_tetragonal_structure": {"cell_A": [[10.347, 0.0, 0.0], [0.0, 10.136, 0.0], [0.0, 0.0, 10.153]], "fractional_positions": {"Co": "0.0111 0.0289 0.0005; 0.2492 0.4979 0.2648", "Hf": "0.0126 0.0125 0.5028; 0.9965 0.2510 0.7616; 0.0060 0.4977 0.5045; 0.9810 0.7362 0.2749; 0.2517 0.2571 0.5025; 0.2464 0.7500 0.4957; 0.4891 0.2530 0.2609; 0.4891 0.2459 0.7571; 0.5022 0.5052 0.0101; 0.5104 0.5084 0.5077; 0.4791 0.7383 0.2561; 0.7422 0.0135 0.7587; 0.7596 0.2436 0.0084; 0.7603 0.2440 0.5047; 0.7457 0.7459 0.0257", "Zr": "0.9962 0.2506 0.2506; 0.0034 0.5111 0.0122; 0.0096 0.7406 0.7498; 0.2582 0.0114 0.2624; 0.2443 0.0033 0.7575; 0.2544 0.2496 0.0103; 0.2471 0.4958 0.7592; 0.2508 0.7441 0.0020; 0.5073 0.0031 0.0080; 0.5086 0.0042 0.5078; 0.4892 0.7411 0.7521; 0.7460 0.0066 0.2540; 0.7386 0.5005 0.2617; 0.7453 0.5010 0.7645; 0.7572 0.7572 0.5226", "O": "0.1471 0.1129 0.1261; 0.1122 0.1319 0.3758; 0.1496 0.1255 0.6222; 0.1136 0.1305 0.8676; 0.0912 0.3880 0.1425; 0.1532 0.3867 0.3983; 0.0920 0.3827 0.6466; 0.1525 0.3777 0.8971; 0.1112 0.6796 0.1259; 0.1025 0.6297 0.3892; 0.1490 0.6304 0.6325; 0.1121 0.6178 0.8780; 0.1461 0.8763 0.3649; 0.0989 0.8809 0.6327; 0.1272 0.8767 0.8993; 0.4029 0.1135 0.1415; 0.3597 0.1240 0.3910; 0.3988 0.1042 0.6448; 0.3579 0.1167 0.8907; 0.3394 0.3544 0.1572; 0.4138 0.3618 0.4141; 0.3357 0.3465 0.6587; 0.4077 0.3656 0.9016; 0.3795 0.6166 0.1345; 0.3582 0.6214 0.3917; 0.3956 0.6029 0.6434; 0.3581 0.6167 0.8875; 0.3292 0.8662 0.1412; 0.4023 0.8741 0.3900; 0.3419 0.8532 0.6429; 0.4077 0.8676 0.8932; 0.6462 0.1377 0.1383; 0.6092 0.1389 0.3880; 0.6440 0.1418 0.6380; 0.6076 0.1384 0.8883; 0.5841 0.3967 0.1669; 0.6628 0.3953 0.4192; 0.5848 0.3989 0.6719; 0.6630 0.3987 0.9222; 0.6307 0.6322 0.1375; 0.6041 0.6417 0.3842; 0.6459 0.6336 0.6365; 0.6062 0.6406 0.8895; 0.5916 0.8832 0.1592; 0.6676 0.8991 0.4148; 0.5973 0.8897 0.6599; 0.6858 0.9039 0.9216; 0.8953 0.1191 0.1323; 0.8617 0.1143 0.3848; 0.8971 0.1150 0.6339; 0.8617 0.1226 0.8822; 0.8373 0.3608 0.1509; 0.9058 0.3621 0.3962; 0.8370 0.3604 0.6500; 0.9037 0.3810 0.8909; 0.8779 0.6093 0.1456; 0.8531 0.6202 0.3927; 0.8991 0.6112 0.6412; 0.8651 0.6559 0.8941; 0.8580 0.8619 0.1555; 0.9114 0.8583 0.4252; 0.8467 0.8575 0.6911"}}, "run_times": ["tighter r²SCAN+rVV10 relaxations of the phases in our DFT code, 12 runs (94 atoms): 131 to 445 s each on 8 vCPUs (AMD EPYC, Intel Xeon).", "one route's r²SCAN+rVV10 relaxations and elastic bands in our DFT code, with starts and steps from PET-MAD, 4 runs (94 atoms): 3,551 to 13,308 s each on 8 vCPUs (AMD EPYC).", "a search for paths with PET-MAD, and its r²SCAN+rVV10 saddles in our DFT code, 2 runs (94 atoms): 3,462 to 5,886 s each on 16 vCPUs (AMD EPYC).", "r²SCAN+rVV10 single points in our DFT code, with a search for lower electronic states and Bader charges (94 atoms): 3,815 s on 16 vCPUs (AMD EPYC).", "the phases, bands and saddle relaxed again in r²SCAN, in our DFT code, with steps from PET-MAD (94 atoms): 9,910 s on 8 vCPUs (AMD EPYC).", "tighter r²SCAN relaxations of the phases in our DFT code (94 atoms): 1,324 s on 8 vCPUs (Intel Xeon).", "r²SCAN single points in our DFT code, with a search for lower electronic states (94 atoms): 1,541 s on 16 vCPUs (AMD EPYC).", "the phases, bands and saddle relaxed again in PBEsol, in our DFT code, with steps from PET-MAD (94 atoms): 6,562 s on 8 vCPUs (AMD EPYC).", "tighter PBEsol relaxations of the phases in our DFT code (94 atoms): 302 s on 8 vCPUs (AMD EPYC).", "PBEsol single points in our DFT code, with a search for lower electronic states (94 atoms): 1,000 s on 16 vCPUs (AMD EPYC).", "the phases, bands and saddle relaxed again in LDA, in our DFT code, with steps from PET-MAD (94 atoms): 6,432 s on 8 vCPUs (AMD EPYC).", "tighter LDA relaxations of the phases in our DFT code (94 atoms): 1,076 s on 8 vCPUs (Intel Xeon).", "LDA single points in our DFT code, with a search for lower electronic states (94 atoms): 690 s on 16 vCPUs (AMD EPYC).", "HSE06 single points in our DFT code, with a search for lower electronic states (94 atoms): 278 s on one H200.", "r²SCAN+rVV10 single points in our DFT code, with a search for lower electronic states and Berry phases (94 atoms): 8,327 s on 16 vCPUs (AMD EPYC).", "r²SCAN single points in our DFT code, with a search for lower electronic states and Berry phases (94 atoms): 4,396 s on 16 vCPUs (AMD EPYC).", "PBEsol single points in our DFT code, with a search for lower electronic states and Berry phases (94 atoms): 2,003 s on 16 vCPUs (AMD EPYC).", "LDA single points in our DFT code, with a search for lower electronic states and Berry phases (94 atoms): 3,313 s on 16 vCPUs (AMD EPYC).", "r²SCAN+rVV10 single points in our DFT code, with a search for lower electronic states, 2 runs (94 atoms): 621 to 641 s each on 16 vCPUs (AMD EPYC)."]}